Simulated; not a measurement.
{"property": "adsorption energy", "adsorbate": "BCl3", "adsorbate_name": "boron trichloride", "adsorbate_formula": "BCl3", "surface": "bare tetragonal SrTiO₃(001), SrO-ended", "definition": "The energy of the slab with one adsorbate, less those of the relaxed clean slab and the free adsorbate, so that a negative one means binding. It has no zero-point, thermal or spin–orbit term.", "method": "Plane-wave PAW DFT, with a dipole correction and Gaussian smearing of 0.01 eV, extrapolated to none. r²SCAN+rVV10 relaxed the slabs at a cutoff of 570 eV with a shifted 2×2 mesh. rev-vdW-DF2, RPBE-D3, HSE06-D3 and ωB97M-V are self-consistent single points on those structures, at 510 eV (570 for ωB97M-V). D3 is the dftd3 library's, with zero damping for RPBE and Becke–Johnson damping for HSE06. The free adsorbate is in a box, at Γ. The DFT code's cutoffs are the middle of a smooth edge, and its single points have its search for lower electronic states. The slab's runs have no spin, and that with the adsorbate was tested for a magnetic state.", "slab": "The slab was cut from the bulk crystal, with 5 planes, of which the lowest 2 are held. Its back is bare and relaxed. Its cell has 24 Sr, 56 O and 16 Ti, and one adsorbate on one side, which is 0.83 per nm².", "search": "The learned potential PET-MAD with D3 and another learned potential proposed poses from 208 starts and 48 further moves. DFT took a few steps in 4 trials, and went on to relax 1. The search was for the whole molecule, and didn't look for its reactions, whose products may lie much lower. Starts were put in contact, so a barrier may lie between the gas and a structure here.", "known_errors": "Against 25 measured energies of small molecules on bare MgO, TiO₂ and ZnO, r²SCAN+rVV10 passed our check. It missed them by 0.12 eV on average (20% of their mean), always binding too strongly, and changes between like cases by 0.08 eV (23%). The other methods' errors in the energies were 9% in rev-vdW-DF2, 17% in RPBE-D3, 24% in HSE06-D3 and 19% in ωB97M-V. None of those adsorbates had B or Cl, so this case counts as unchecked. In 76 adsorptions of molecules on silicon and, less often, its oxide and nitride, mostly weak ones, the mean differences from our values corrected to CCSD(T) were 8% (0.05 eV) for r²SCAN+rVV10, 10% for rev-vdW-DF2, 12% for ωB97M-V, 15% for RPBE-D3 and 17% for HSE06-D3. In 70 random cases, two searches that were at least as thorough as this one differed by over 0.05 eV in five (by up to 1.2 eV, or about 50%), and in a sixth only one of them found a minimum with the molecule whole. So a lower structure is missed in a few per cent or more. In 25 cases, 1.3 to 2 times the area moved the energy by 0.02 eV on average (1%), and 0.19 at most. In 27 cases on nine crystalline faces, a slab half as thick again moved it by 0.01 eV on average (1%) and 0.08 at most, but on rutile TiO₂(110) the thickness moved it by up to 0.3 eV (12%).", "notes": ["This slab is the plain cut of the crystal's low-temperature form, and leaves out any reconstruction of the real face."], "adsorption_energy_eV": {"r²SCAN+rVV10": -4.19, "rev-vdW-DF2": -3.86, "RPBE-D3": -3.88, "HSE06-D3": -4.46, "ωB97M-V": -4.3}, "agreement": "The 5 functionals agree on the sign. They span 0.60 eV, or 14% of r²SCAN+rVV10's value.", "log10_of_the_desorption_rate_per_s": {"about": "Only an estimate, which takes the binding energy for the barrier. Its prefactor of 1e16 per second is assumed, and could be off by two or three powers of ten. Each 0.1 eV of error in the energy is about another, and r²SCAN+rVV10 mostly binds too strongly, so the true rate is probably higher, and may lie outside the range. A reaction may come first.", "150 °C": {"r²SCAN+rVV10": -34, "range_over_the_functionals": [-37, -30]}, "300 °C": {"r²SCAN+rVV10": -21, "range_over_the_functionals": [-23, -18]}}, "in_r²SCAN+rVV10": {"geometry": {"about": "A bond here is a distance within 0.4 Å of the sum of two covalent radii, or 0.3 Å with H.", "binding": "Its B is bonded to 1 O of the surface; 2 of its Cl are each bonded to 1 Sr of the surface; 1 of its Cl is bonded to 2 Sr of the surface.", "bonds_to_the_surface": {"adsorbate B (which had bonds to 3 Cl) to surface O (which had bonds to 4 Sr and 1 Ti)": {"ang": [1.34], "bond_index_ICOBI": [1.25]}, "adsorbate Cl (which had bonds to 1 B) to surface Sr (which had bonds to 8 O)": {"ang": [2.98, 2.98, 3.1, 3.11], "bond_index_ICOBI": [0.11, 0.11, 0.09, 0.09]}}, "height_of_its_lowest_B_over_the_outermost_O_and_Sr_ang": 1.76, "its_most_changed_bonds_free_and_adsorbed_ang": {"B–Cl": [[1.739, 1.979], [1.739, 1.934], [1.739, 1.932]]}, "angles_free_and_adsorbed_deg": {"at its bonded B": [[120.0, 120.0, 120.0], [103.9, 104.1, 106.2]]}, "largest_move_in_the_slab_but_for_H_ang": {"O": 0.44}, "shortest_distance_to_its_periodic_images_ang": 8.07}, "parts_of_the_energy_eV": {"straining_the_slab": 1.03, "straining_the_adsorbate": 2.85, "joining_the_two_in_those_shapes": -8.07}, "rVV10's_term_within_the_whole_eV": -0.31, "bader_charges_e": {"net_on_the_adsorbate's_atoms": -0.1, "at_its_closest_bonds_before_and_after": {"adsorbate B (which had bonds to 3 Cl)": [2.12, 2.13], "surface O (which had bonds to 4 Sr and 1 Ti)": [-1.39, -1.62], "adsorbate Cl (which had bonds to 1 B)": [-0.71, -0.74], "surface Sr (which had bonds to 8 O)": [1.61, 1.62]}}, "dipole_of_the_free_adsorbate_debye": 0.0, "shift_of_the_vacuum_level_on_adsorption_eV": 1.6, "vibrations": {"about": "Harmonic and unscaled. The slab is fixed but for atoms bonded to the adsorbate (unless 6.5 or more times as heavy as their partner), so some modes are partly the slab's. The zero-point change is with all of it fixed. The adsorbed list has only modes with over 12% of their kinetic energy on the adsorbate. Modes against the surface are rough, and those under 100 cm⁻¹ aren't listed.", "free_per_cm": [956, 953, 471, 455, 254, 254], "adsorbed_per_cm": [1248, 609, 568, 482, 349, 333, 283, 213, 201, 196, 164, 157, 131, 115, 109, 106, 106], "change_of_zero_point_energy_on_adsorption_eV": 0.02}, "structure": {"about": "In Å, from the slab's nearest atom, with z along the outward normal.", "cell_ang": [[11.005, 0.0, 0.0], [0.0, 11.005, 0.0], [0.0, 0.0, 29.0]], "adsorbate": ["B -0.10 -0.09 1.34", "Cl -0.68 1.54 2.21", "Cl -1.43 -1.44 1.90", "Cl 1.53 -0.63 2.23"], "nearest_atoms_of_the_slab": ["O 0.00 0.00 0.00", "Sr -0.14 2.66 -0.49", "Sr 2.65 -0.13 -0.48", "Sr -0.12 -2.99 -0.45", "Sr -2.99 -0.13 -0.45", "O -3.09 -3.07 -0.40", "O -3.04 2.64 -0.39", "O 2.61 -3.02 -0.39", "Ti -0.17 -0.16 -2.41", "O -1.46 -1.56 -2.08"]}}, "orbital_levels_from_the_vacuum_eV": {"about": "A thin slab's edges differ from a thick crystal's, and may be those of either face. An empty level within 1.2 eV of the vacuum is left out.", "r²SCAN+rVV10": {"clean_slab_over_the_whole_zone": {"highest_filled": -4.12, "lowest_empty": -1.72}, "free_adsorbate": {"highest_filled": -8.0, "lowest_empty": -2.4}, "clean_slab_on_the_mesh": {"highest_filled": -4.13, "lowest_empty": -1.39}, "with_the_adsorbate_on_the_mesh": {"highest_filled": -5.7, "lowest_empty": -2.97, "shares_of_those_on_the_adsorbate": [0.0, 0.0]}}, "HSE06": {"clean_slab_over_the_whole_zone": {"highest_filled": -4.76, "lowest_empty": -1.23}, "free_adsorbate": {"highest_filled": -8.71, "lowest_empty": -2.19}, "with_the_adsorbate_on_the_mesh": {"highest_filled": -6.38, "lowest_empty": -2.51, "shares_of_those_on_the_adsorbate": [0.0, 0.0]}}}, "runs_below": "They are those on the slab with its adsorbate, and any that ran out of memory. The references' had like inputs, and are left out with their warnings. The first steps were stopped after six on purpose, which the DFT code can call a failure.", "run_times": ["relaxations with a learned potential, and not DFT (100 atoms): 20 s on one shared H100.", "search for poses with the learned potential PET-MAD-S 1.6.0 and D3 (100 atoms): 1,219 s on 16 vCPUs (AMD EPYC).", "r²SCAN+rVV10 first steps from several poses in the DFT code (100 atoms): 1,974 s on 8 vCPUs (Intel Xeon).", "r²SCAN+rVV10 relaxation (100 atoms): 213 s on 8 vCPUs (Intel Xeon).", "r²SCAN+rVV10 forces at displaced structures, for vibrations, in the DFT code (100 atoms): 10,753 s on 8 vCPUs (Intel Xeon).", "r²SCAN+rVV10 single point (100 atoms): 287 s on 16 vCPUs (AMD EPYC).", "rev-vdW-DF2 and RPBE single points (100 atoms): 106 s on 8 vCPUs (AMD EPYC).", "run in the DFT code that needed more memory, 2 runs: 614 to 1,668 s each on 8 vCPUs (AMD EPYC).", "HSE06 single point (100 atoms): 1,057 s on 16 vCPUs (AMD EPYC).", "ωB97M-V single point (100 atoms): 4,894 s on 16 vCPUs (Intel Xeon)."]}